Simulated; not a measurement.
{"formula": "WO3", "space_group": "Cmcm", "property": "relaxed structure and formation energy", "method": {"name": "r²SCAN", "program": "our DFT code", "known_error": "On oxides and halides in our tests, it missed measured formation enthalpies by 0.07 eV per atom and volumes by 1% on average. Its competing phases and elements may have used one too. Put on one zero, their energies agreed within 0.13 meV per atom in nine of ten, but about one magnetic run in fifty ended in another state."}, "notes": ["The values with spin–orbit coupling rest on a further run, with no atom moved. All the others leave it out. In our tests on six compounds, our DFT code and VASP differed by 0.01 eV per atom on average in the coupling's effect on the formation energy.", "The hull is built from a list of measured and predicted phases of these elements, in the same method. Most of those were relaxed by a learned potential and then loosely by DFT, which in a few left the potential's cell as it was.", "In our tests the cohesive energies of 22 transition metals missed by 0.4 eV per atom on average, and a compound carries its elements' errors in proportion.", "A label such as O1 counts that element's sites, in the structure's order.", "The formation energy is relative to bcc W and O₂ molecules.", "The relaxed crystal is itself among the listed phases, one from the Materials Project.", "The gap in r²SCAN is typically 20 to 30% too narrow, by our tests.", "With spin–orbit coupling a gap in r²SCAN is usually too narrow, so it needn't be nearer the real one than the gap without."], "caution": "Some of these results are doubtful; see the notes after them.", "values": {"formation_energy_eV_per_atom": -2.309, "energy_above_hull_meV_per_atom": 0, "cohesive_energy_eV_per_atom": 6.43, "band_gap_eV": 1.9, "gap_is_direct": false, "least_direct_gap_eV": 1.98, "density_g_per_cm3": 6.88, "volume_Å3_per_atom": 13.98, "magnetic_order": "none", "formation_energy_with_spin_orbit_eV_per_atom": -2.293, "band_gap_with_spin_orbit_eV": 1.76, "least_direct_gap_with_spin_orbit_eV": 1.96, "dimensions_of_bonding": 3, "is_polar": false, "nearest_neighbours_Å": {"W–O": 1.77}, "neighbours": {"W": "6 O (2 at 1.77, 2 at 1.89 and 2 at 2.13 Å) [WO₆ octahedron, uneven bonds, angles 81 to 100°]", "O1": "2 W at 1.89 Å (180° apart)", "O2": "2 W at 1.77 and 2.13 Å (171° apart)"}, "shortest_distances_of_other_pairs_Å": {"W–W": 3.78}, "lowest_mixture_of_other_formulas": [{"formula": "W25O73", "space_group": "P2/c", "share_of_atoms": 0.98, "formation_energy_eV_per_atom": -2.31, "structure_is_from": "the Materials Project"}, {"formula": "O2", "space_group": "C2/m", "share_of_atoms": 0.02, "formation_energy_eV_per_atom": -0.028, "structure_is_from": "the Materials Project"}], "energy_above_that_mixture_meV_per_atom": -44}, "measured": ["Measured on WO3 (phase not stated): band gap 2.8 eV (indirect, approximate).", "Measured on WO3 (P21/c): band gap 2.7 eV (n-type).", "Measured on WO3 (P21/c): cohesive energy 2439.8 kJ/mol, or 6.3217 eV per atom (atomisation enthalpy at 298 K).", "Measured on WO3 (P21/c): cohesive energy 6.3217 eV per atom (atomisation enthalpy at 298 K).", "Measured on WO3 (P21/c): cohesive energy 2439.8 kJ/mol (standard enthalpy of atomisation at 298 K).", "Measured on WO3 (P21/c): density 7.16 g/cm³.", "Measured on WO3 (monoclinic, P21/c): density 7.2 g/cm³.", "Measured on WO3 (P21/c): formation enthalpy -195.7 kcal/mol (298 K).", "Measured on WO3 (P21/c): formation enthalpy -842.9 kJ/mol, or -2.184 eV/atom.", "Measured on WO3 (P21/c): formation enthalpy -201.45 kcal/mol (298 K, yellow form).", "Measured on WO3 (P21/c): smallest direct gap 3.5 eV (direct optical gap, photoelectrochemical).", "Measured on WO3 (P21/c): volume 13.24 Å³/atom (diffraction).", "Measured on WO3 (P21/c): volume 13.22 Å³/atom (diffraction)."], "structure": {"cell": {"a": 5.469, "b": 5.505, "c": 7.431}, "sites": [["W", "4c", 0, 0.0637, 0.25], ["O", "4a", 0, 0, 0], ["O", "8g", 0.2526, 0.7699, 0.25]], "relaxed_in": "r²SCAN", "before_relaxation": {"source": "a calculated one from the Materials Project", "space_group": "Cmcm", "cell": {"a": 5.478, "b": 5.482, "c": 7.698}, "sites": [["W", "4c", 0, 0.0259, 0.25], ["O", "4a", 0, 0, 0], ["O", "8g", 0.2493, 0.7564, 0.25]]}}, "notes_on_the_results": {"notes": ["DFT reaches this structure both by itself and after a learned potential has taken the relaxation's first steps. Its relaxation looked for no distortion of lower symmetry, except any that an order of spins or orbitals brings. A separate calculation of its harmonic phonons, in the same method, gave an imaginary mode. That may mean that the crystal would distort at 0 K. These values are for the structure as given.", "Through its 6 O, W shares corners with 6 W (W–O–W 171 to 180°).", "Another structure of this formula, a measured one (COD 2106293) in space group P-1, lies 5 meV per atom below the crystal, which counts as a tie, and its volume is about 4% smaller.", "No moments survive from a start with parallel spins.", "The band gap is indirect, from the zone-boundary point k = (0, 1, 0) to Γ. The least direct gap lies at the zone-boundary point k = (0.5, 0.5, 0). Here k is in the reciprocal axes of the conventional cell."]}, "run_times": {"relaxation_and_ground_state": ["The learned potential PET-MAD, first guess at the structure, which DFT may not use (8 atoms): 12 s on 4 vCPUs (Intel Xeon).", "Our DFT code, r²SCAN single point, 4 runs (8 atoms): from 5 s (75 k-points) to 7 s (392 k-points) on 4 vCPUs (AMD EPYC), summing to 25 s.", "Our DFT code, r²SCAN relaxation, 2 runs (8 atoms): 8 s (72 k-points, 6 steps) and 9 s (75 k-points, 7 steps) on 4 vCPUs (AMD EPYC).", "Our DFT code, r²SCAN single point with band energies, 3 runs (8 atoms, 72 k-points): from 4 s (bands at 11 k-points) to 11 s (bands at 123 k-points) on 4 vCPUs (AMD EPYC), summing to 21 s.", "Our DFT code, r²SCAN+SOC single point with band energies (8 atoms, 75 k-points, bands at 12 k-points): 9 s on 4 vCPUs (AMD EPYC).", "Our DFT code, r²SCAN+SOC single point with band energies (8 atoms, 75 k-points, with a search for the band edges over many further k-points): 6 s on 16 vCPUs (AMD EPYC).", "Together these used 7.2 vCPU-minutes."]}}